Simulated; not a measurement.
{"formula": "Cr3Rh4Ir", "space_group": "I4/mmm", "property": "Mössbauer parameters", "of": {"nucleus": "193Ir"}, "method": {"name": "r²SCAN", "program": "dft", "known_error": "These runs use the DFT code's usual PAW data, as the ground state did."}, "notes": ["The hyperfine field rests on the calculated magnetic order, leaves out its orbital and dipolar parts, which can be as large, and isn't given as a value. It has hardly been tested at this nucleus, and may be several times off.", "Spin–orbit coupling is left out, which can move the gradients at and beside Ir. In our tests it moved some heavy elements' by next to nothing, and Bi's in Bi₂Se₃ by over half.", "The gradients are those of the magnetic state, whose order, uneven filling of the orbitals or slight distortion can give a site a gradient or an asymmetry that the structure's symmetry forbids.", "The remaining notes are on the crystal's structure and ground state.", "r²SCAN puts the magnetic metals Cr, Fe and Co too low in energy beside many of their compounds, so one that has been made can seem unstable, most of all where that element is among its competing phases.", "r²SCAN can give a metal moments that are too large, or that the real one lacks, and can choose the wrong order.", "r²SCAN's large moments on Cr made several metals' volumes over 5% too large in our tests."], "values": {"sites": {"Ir": {"isomer_shift_mm_per_s": 1.07, "quadrupole_splitting_mm_per_s": -1.03, "Vzz_1e21_V_per_m2": -6.66, "asymmetry": 0, "Vzz_axis": "along c", "contact_hyperfine_field_T": null}}}, "structure": {"cell": {"a": 3.796, "c": 15.105}, "sites": [["Cr", "2a", 0, 0, 0], ["Cr", "4e", 0, 0, 0.2479], ["Rh", "8g", 0, 0.5, 0.125], ["Ir", "2b", 0, 0, 0.5]], "relaxed_in": "r²SCAN", "starting_structure": "a calculated one from the Alexandria database"}, "ground_state": {"method": "r²SCAN", "program": "dft", "energy_above_hull_meV_per_atom": 7, "magnetic_order": "antiferromagnetic"}, "notes_on_the_results": {"notes": ["The parameters are for atoms at rest. Velocities are for the γ ray of 73 keV. The splitting has the sign of eQVzz, for the ground level's tabulated quadrupole moment Q of +751 mb (Stone, IAEA, INDC(NDS)-0833, 2021).", "At Ir the calculation gives a contact hyperfine field of size 89.8 T.", "By Löwdin's projections in the DFT code, Ir's d orbitals hold 7.86 electrons, and dxy + dx²−y² − (dxz + dyz)/2 − dz² is +0.06, with z along the axis of Vzz. These counts move charge from anions to cations, so they compare only between sites with like neighbours, and to about 0.03 electron. A positive imbalance makes Vzz more positive, but uneven p orbitals, which aren't counted, often outweigh it.", "The isomer shift is against Ir metal, from the density at the nucleus by a straight line that is fitted to the measured shifts of 7 sites. So few sites make the known error itself unsure, and five of them are complex ions, which we calculated in salts of our own choice."]}, "run_times": {"this_property": ["r²SCAN single point with electric field gradients (16 atoms, 864 k-points, spin-polarised): 1.8 min on 16 vCPUs (Intel Xeon).", "r²SCAN single point with electric field gradients on a coarser k-mesh as a check (16 atoms, 392 k-points, spin-polarised): 2.0 min on 4 vCPUs (Intel Xeon).", "r²SCAN single point (16 atoms, 392 k-points, spin-polarised): 32 s on 16 vCPUs (AMD EPYC).", "Together these used 45 vCPU-minutes."]}}